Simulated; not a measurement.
{"formula": "Ge3SeS2", "space_group": "P2_1/m", "property": "surface energy and band edges", "of": {"face": "(1 0 -2)", "termination": "Ge, with GeS at 0.23 Å beneath it as cut"}, "method": {"name": "r²SCAN+rVV10 on a slab, with HSE06 for the band edges that are marked so", "program": "dft", "known_error": "In our tests on ten faces, ionisation energies were on average 0.4 eV off in HSE06 and 0.8 in r²SCAN, and up to 1.1 and 1.7 too low (MgO), and seven faces' affinities 0.3 and 0.4 eV off on average, and up to 0.9 and 1.2; the surface energy is untested."}, "notes": ["Layers, chains or molecules can stay where the learned potential left them, with forces under the limit, so the outer atoms' moves are unsure.", "The cut breaks only long contacts, 3.5 Ge–Se (3.22 Å) per nm², for the two new faces together.", "The slab is bare and stoichiometric. A learned potential (PET-OMat) chose its cut and starting positions, from which r²SCAN+rVV10 relaxed it, with its middle held. A reconstruction may have been missed."], "caution": "The crystal's structure or ground state is in some doubt; see the notes after the results.", "values": {"surface_energy_J_per_m2": 0.27, "ionisation_energy_eV": 4.54, "electron_affinity_eV": 3.94, "ionisation_energy_hse06_eV": 4.63, "electron_affinity_hse06_eV": 3.74, "gap_at_face_eV": 0.6, "tensile_surface_stress_averaged_over_directions_N_per_m": 0.3, "outer_atoms_move_out_from_slab_middle_A": {"Ge": -0.04}}, "structure": {"cell": {"a": 5.785, "b": 3.664, "c": 12.435, "beta": 98.87}, "sites": [["Ge", "2e", 0.1215, 0.25, 0.1519], ["Ge", "2e", 0.255, 0.25, 0.4931], ["Ge", "2e", 0.3393, 0.25, 0.8312], ["Se", "2e", 0.5227, 0.25, 0.2841], ["S", "2e", 0.7333, 0.25, 0.9491], ["S", "2e", 0.9478, 0.25, 0.6117]], "relaxed_in": "r²SCAN+rVV10", "starting_structure": "a calculated one from the Alexandria database", "slab": {"atoms": 60, "thickness_A": 22.7, "surface_cell": {"a": 3.66, "b": 15.63, "gamma": 90.0}}}, "ground_state": {"method": "r²SCAN+rVV10", "program": "dft", "energy_above_hull_meV_per_atom": 64, "magnetic_order": "none"}, "notes_on_the_results": {"notes": ["The remaining notes are on the crystal's structure and ground state.", "At its size, the gap in r²SCAN+rVV10 is typically 20 to 40% too narrow, by our tests, and can be under half the real one."]}, "run_times": {"this_property": ["The learned potential PET-OMat, first guess at the structure, which DFT may not use (12 atoms): 12 s on 4 vCPUs (AMD EPYC).", "The learned potential PET-OMat, screening and relaxations of candidate slabs, 3 runs (at most 128 atoms): from 30 s (1 face) to 4.3 min (13 faces) on 16 vCPUs, summing to 5.8 min.", "r²SCAN+rVV10 relaxation in a fixed cell, 8 runs (cell with vacuum): from 13 s (12 atoms, 28 k-points, 7 steps) to 65 s (60 atoms, 14 k-points, 6 steps) on 16 vCPUs (AMD EPYC), summing to 4.2 min.", "r²SCAN+rVV10 single point, 10 runs: from 8 s (12 atoms, 144 k-points) to 42 s (60 atoms, 16 k-points, cell with vacuum) on 16 vCPUs (AMD EPYC), summing to 3.0 min.", "r²SCAN+rVV10 single point, 6 runs: from 10 s (12 atoms, 15 k-points, cell with vacuum) to 31 s (24 atoms, 10 k-points, cell with vacuum) on 4 vCPUs (AMD EPYC), summing to 1.8 min.", "r²SCAN+rVV10 single point with band energies, 4 runs (cell with vacuum): from 22 s (24 atoms, 40 k-points, bands at 33 k-points) to 74 s (60 atoms, 16 k-points, bands at 21 k-points) on 16 vCPUs (AMD EPYC), summing to 2.7 min.", "r²SCAN+rVV10 single point with band energies (12 atoms, 70 k-points, bands at 1 k-point): 10 s on 4 vCPUs (AMD EPYC).", "HSE06 single point with band energies (12 atoms, 70 k-points, bands at 6 k-points): 30 s on 16 vCPUs (AMD EPYC).", "HSE06 single point, 4 runs (cell with vacuum): from 17 s (12 atoms, 15 k-points) to 2.0 min (36 atoms, 10 k-points) on 16 vCPUs (AMD EPYC), summing to 3.7 min.", "Together these used 5.5 vCPU-hours.", "These runs were for 4 cuts of its faces together."]}}